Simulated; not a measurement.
{"formula": "C10H12CuN2O8S2", "space_group": "P2_1/c", "property": "Bader charges", "method": {"name": "r²SCAN+rVV10, with Bader's analysis of the density", "program": "our DFT code", "known_error": "In our tests on over 100 crystals, our DFT code's and VASP's mean charges of an element differed by 0.01 e in the median, and by about 0.3 e at most, in perchlorates, where our DFT code's match a calculation with all the electrons."}, "notes": ["Sites are numbered by element in the order of the structure's list, and are given only where an element's atoms differ by 0.05 e or more.", "A Bader charge is not an oxidation state: in a salt it's usually smaller, and in an alloy it also counts how the atoms share the space.", "Our own script averages the atoms' charges, and gives any maximum of the density on a bond between two like atoms of a non-metal or metalloid to those atoms.", "The remaining notes are on the crystal's structure and ground state.", "r²SCAN binds monovalent Cu in oxides too weakly against divalent Cu and the metal, by about 0.1 eV for each Cu atom in our test against measurement. So it makes Cu₂O unstable against CuO and Cu, though the real one is stable.", "Without a U, the gap in r²SCAN+rVV10 of a compound with moments on an open d shell can be several times too narrow.", "r²SCAN+rVV10 can choose the wrong magnetic order, or give one to a crystal that really has none."], "caution": "The crystal's structure or ground state is in some doubt; see the notes after the results.", "structure": {"cell": {"a": 8.931, "b": 8.743, "c": 9.999, "beta": 119.63}, "sites": [["N", "4e", 0.1358, 0.0368, 0.2244], ["H", "4e", 0.0336, 0.6473, 0.783], ["H", "4e", 0.2167, 0.5148, 0.3991], ["H", "4e", 0.246, 0.2253, 0.1841], ["H", "4e", 0.2877, 0.5795, 0.5655], ["H", "4e", 0.4299, 0.1103, 0.6568], ["H", "4e", 0.4422, 0.2196, 0.9629], ["Cu", "2a", 0, 0, 0], ["C", "4e", 0.1258, 0.5544, 0.8275], ["C", "4e", 0.229, 0.5295, 0.9838], ["C", "4e", 0.2463, 0.1549, 0.2731], ["C", "4e", 0.3464, 0.0902, 0.5352], ["C", "4e", 0.3541, 0.1847, 0.4278], ["O", "4e", 0.0467, 0.7209, 0.0437], ["O", "4e", 0.2213, 0.0066, 0.9976], ["O", "4e", 0.2442, 0.5452, 0.246], ["O", "4e", 0.3572, 0.7404, 0.6689], ["S", "4e", 0.2161, 0.6487, 0.1214]], "relaxed_in": "r²SCAN+rVV10", "starting_structure": "a measured one from the Crystallography Open Database"}, "values": {"mean_charges_e": {"N": -1.32, "H": 0.3, "Cu": 1.22, "C": 0.19, "O": -1.36, "S": 3.43}, "charges_of_unlike_sites_e": {"H1": 0.12, "H2": 0.65, "H3": 0.13, "H4": 0.64, "H5": 0.14, "H6": 0.11, "C1": 0.56, "C2": -0.16, "C3": 0.52, "C4": 0.0, "C5": 0.02, "O1": -1.41, "O2": -1.23, "O3": -1.41, "O4": -1.4}, "mean_basin_volumes_Å3": {"N": 12.4, "H": 4.4, "Cu": 9.7, "C": 10.1, "O": 17.2, "S": 5.0}}, "ground_state": {"method": "r²SCAN+rVV10", "program": "our DFT code", "energy_above_hull_meV_per_atom": 223, "magnetic_order": "ferromagnetic", "kind_of_order_is_decided_in_this_method": false}, "notes_on_the_results": {"notes": ["The remaining notes are on the crystal's structure and ground state.", "The magnetic order is undecided, since the lowest states are too close to rank with confidence.", "The gap depends on the order: in r²SCAN+rVV10 and on the same k-points, another state, with opposed spins and no net moment, has a gap that is 0.06 eV wider."]}, "run_times": {"this_property": ["Our DFT code, r²SCAN+rVV10 single point with Bader charges (70 atoms, 72 k-points, spin-polarised): 2.0 min on 16 vCPUs (AMD EPYC)."]}}